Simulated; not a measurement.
{"fragment": "cyclo[CH2CHCHCHCHCH]", "formula": "C6H7", "covered_by": "O*, 16 in the cell, or 11.8 a nm²", "face": "Ru(10-15)", "about": "Part of a network of reactions for the thermal atomic layer deposition of Ru on itself. The slab was cut from the crystal at rev-vdW-DF2's lattice (a = 2.711, c = 4.276 Å), and is 7.2 Å thick, with its lowest 50% of atoms held. It has narrow (0001) terraces, between steps of both close-packed sorts. In rev-vdW-DF2's tests of this slab with Cl, CO and an adatom, a finer k-mesh than the energies' moved an energy of adsorption by up to 0.01 eV (0.6%), a wider cell (where the site was the same) by 0.01 eV (0.6%), and more held layers by 0.13 eV (7.0%), where the percentages are of those energies' mean size.", "method": "Plane-wave PAW DFT in our DFT code. rev-vdW-DF2 made the structures and vibrations, from starts that learned potentials proposed, and r²SCAN+rVV10, optB88-vdW and RPBE are single points on those structures. optB88-vdW is close kin to rev-vdW-DF2, so their agreement shows little. RPBE has no dispersion, so it binds large fragments too weakly, to the slab and to each other. A star marks what is adsorbed. Energies are electronic, with no zero-point energy unless they say so. PET-MAD ran with D3 dispersion. The slab is Ru80, with its lowest 40 atoms held, in a cell of 1.35 nm² by 25 Å, with a dipole correction. Its k-mesh is 2×2 shifted for structures and 3×3 for energies, which are extrapolated from a Gaussian smearing of 0.2 eV. Each energy had a search for lower electronic states. rev-vdW-DF2's also tested for a magnet, and the other methods have spin only where it found one. In a bond or a structure the slab's atoms are marked (s) and the layer's (l), and z is from the slab's highest atom under the layer alone. Atoms count as bonded within 1.22 times the sum of their covalent radii plus 0.1 Å, and hollows of different stacking aren't told apart. Wavenumbers are with the slab held still, so by the reduced mass the stretch of a bond to one of its atoms is too low, by up to about half where that atom is much the lighter. The layer is held still too, so the stretch of a heavy atom's bond to one of its light atoms can be several times too low. The layer's copies are spectators, and whatever the equation names is added to them. Every structure has that same count, which stay whole on the slab but are arranged anew, and its energy is taken against the layer alone, as its own search arranged it, which needn't be the lowest way. What is added can squeeze the spectators into the rest of a small cell, which can cost more than on a wide face at this coverage. Only a metal atom that is added, bare or in a complex, may bond to spectators, and not if one of its ligands is their like. Any other bond to one counts as another species, and so as another step. Whether such a layer would form, or last at a process's temperature, isn't tested here.", "the_layer_alone_in_rev-vdW-DF2": {"copies_by_their_bonds": {"O to 3 Ru": 12, "O to 2 Ru": 4}}, "known_errors": ["Against 9 binding energies of H, O and small molecules on Ru, Rh and Ir, derived from measurements, the mean absolute error was 0.33 eV (29% of the mean size) in rev-vdW-DF2, 0.49 (43%) in r²SCAN+rVV10, 0.33 (29%) in optB88-vdW and 0.29 (25%) in RPBE. In rev-vdW-DF2, all of them were too strong. RPBE's error is mostly that of NH₃ and two alkanes, which it binds too weakly or not at all. In rev-vdW-DF2, 7 differences between them of over 0.2 eV (0.61 on average) were 25% off, and 100% had the right sign. So rev-vdW-DF2 missed our pass mark (0.2 eV and 25%, with differences under 50% off and 85% right in sign). Trends between faces are barely tested. No measured case had a halogen, a precursor or a large ligand, or was on Mo or a compound.", "That check is of clean faces. Among spectators only two values were checked, water's binding among O on Ru and CO's barrier to burning among O on Rh (with 0.44 of a layer, against the measured 0.5), and the mean absolute error was 0.18 eV (20% of the mean size) in rev-vdW-DF2, 0.33 (37%) in r²SCAN+rVV10, 0.18 (21%) in optB88-vdW and 0.27 (30%) in RPBE. These are too few for a pass.", "A lower arrangement may exist. A fragment that is no step's reactant has seldom had such a start.", "Of 161 random states and tops on covered faces, a search twice as long from another seed found one lower by over 0.1 eV for 29 (18%), by 1.12 eV at most, and only a higher one for 25. It found one for 1 of the 2 that had none.", "In 14 random cases with no spin in the narrower cells, VASP's r²SCAN+rVV10 gave the saddles' heights over their two ends within 0.008 eV of this program's on average (1.0% of their mean size), and 0.04 eV at worst."], "search": "The learned potential PET-MAD relaxed 64 starts, and then 32 changes to the lowest. Some were set aside, as it broke up (3 starts); it bonded to a spectator (3 starts); two spectators came within bonding distance (1 start); one of the slab's atoms left its site (1 start). Another learned potential relaxed the lowest again. DFT relaxed 5 of the proposed structures.", "reaction": "6 CH4(g) → cyclo[CH2CHCHCHCHCH]* + 8.5 H2(g)", "its_energy_eV": {"covered": {"rev-vdW-DF2": 5.93, "r²SCAN+rVV10": 6.66, "optB88-vdW": 5.7, "RPBE": 8.16, "range": "2.46 eV, 37% of their mean size (0.96 eV without RPBE)", "signs": "agree"}, "clean": {"rev-vdW-DF2": 3.74, "r²SCAN+rVV10": 4.22, "optB88-vdW": 3.79, "RPBE": 5.87}}, "rise_from_the_clean_face_eV": {"rev-vdW-DF2": 2.2, "r²SCAN+rVV10": 2.44, "optB88-vdW": 1.91, "RPBE": 2.28, "range": "0.53 eV, 24% of their mean size (0.53 eV without RPBE)", "signs": "agree"}, "in_rev-vdW-DF2": {"bonded": "C to 1 Ru", "bonded_on_the_clean_face": "C to 1 Ru (×4)", "bonds_to_the_slab_Å": {"C10–Ru(s)": [2.51]}, "own_bonds_Å": {"C1–C3": 1.4, "C3–C5": 1.4, "C5–C7": 1.5, "C7–C10": 1.5, "C1–C12": 1.41, "C10–C12": 1.4}, "bader_charge_e": 0.41, "bader_charges_e": {"C1": -0.01, "C3": 0.01, "C5": -0.09, "C7": 0.05, "C10": -0.09, "C12": -0.01}, "work_function_eV": {"the_layer_alone": 6.55, "with_it": 5.47}, "wavenumbers_cm-1": "77 79 104 138 199 208 361 365 517 573 584 734 795 813 851 904 938 968 978 995 1001 1078 1132 1145 1146 1292 1322 1372 1391 1402 1465 1513 2807 3017 3068 3076 3092 3103 3106", "to_the_nearest_spectators_Å": ["H11–O(l) 2.39", "H4–O(l) 2.44", "H2–O(l) 2.46"], "structure_Å": "C1 0.00 0.00 2.26; H2 -1.08 -0.02 2.13; C3 0.72 -1.21 2.29; H4 0.19 -2.14 2.11; C5 2.09 -1.22 2.55; H6 2.58 -2.17 2.80; C7 2.70 0.03 3.11; H8 2.49 0.01 4.21; H9 3.79 0.06 3.03; C10 2.05 1.28 2.60; H11 2.51 2.23 2.87; C12 0.67 1.24 2.35; H13 0.11 2.16 2.22; Ru(s) 2.64 1.61 0.18; O(l) 3.69 3.08 0.97; O(l) 0.31 -2.88 -0.21; O(l) -2.03 -1.81 0.73"}, "doubts": ["Some of these results are doubtful; see the notes after them."], "notes_on_the_results": {"doubts": ["In rev-vdW-DF2 1 of 5 starts of cyclo[CH2CHCHCHCHCH]* didn't stay as they were. The lowest of those became C6H6* + H*, 1.18 eV below the given state, which may be short-lived."]}, "run_times": ["a search for a fragment's layers with the learned potential PET-MAD (112 atoms): 3,385 s on 16 vCPUs (AMD EPYC).", "anneals by molecular dynamics, and relaxations with a learned potential, and not DFT (96 atoms): 122 s on one shared H100.", "relaxations with a learned potential, and not DFT, 2 runs (96 to 109 atoms): 2 to 3 s each on one shared H100.", "rev-vdW-DF2 relaxation of a slab in our DFT code, 10 runs (96 to 109 atoms): 96 to 1,034 s each on 16 vCPUs (AMD EPYC, Intel Xeon).", "rev-vdW-DF2 single point on a slab in our DFT code, with a search for lower electronic states, 5 runs (96 to 109 atoms): 48 to 2,405 s each on 16 vCPUs (AMD EPYC, Intel Xeon).", "a search for a fragment's poses with the learned potential PET-MAD (93 atoms): 279 s on 16 vCPUs (AMD EPYC).", "a search for a fragment's poses among spectators with the learned potential PET-MAD (109 atoms): 700 s on 16 vCPUs (Intel Xeon).", "r²SCAN+rVV10 single point on a slab in our DFT code, with a search for lower electronic states, 2 runs (96 to 109 atoms): 405 to 919 s each on 16 vCPUs (Intel Xeon).", "optB88-vdW single point on a slab in our DFT code, with a search for lower electronic states, 2 runs (96 to 109 atoms): 70 to 193 s each on 16 vCPUs (AMD EPYC, Intel Xeon).", "RPBE single point on a slab in our DFT code, with a search for lower electronic states, 2 runs (96 to 109 atoms): 85 to 100 s each on 16 vCPUs (AMD EPYC).", "rev-vdW-DF2 force constants of an adsorbate by finite differences in our DFT code, 3 runs (109 atoms): 860 to 1,259 s each on 16 vCPUs (AMD EPYC, Intel Xeon)."]}